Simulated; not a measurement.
{"formula": "Sr2Ag7Sn", "space_group": "P-4m2", "property": "relaxed structure and formation energy", "method": {"name": "r²SCAN", "program": "dft", "known_error": "On alloys and other crystals with few anions or none in our tests, it missed measured formation enthalpies by 0.05 eV per atom and volumes by 1.5% on average. Its competing phases and elements may have used any of our builds. Put on one zero, their energies agreed within 0.13 meV per atom in nine of ten, but about one magnetic run in fifty ended in another state."}, "notes": ["A learned potential took the relaxation's first steps, and DFT finished it. No distortion of lower symmetry was looked for, except any that an order of spins or orbitals brings, so the crystal may be unstable against one.", "The values with spin–orbit coupling rest on a further run, with no atom moved. All the others leave it out.", "The hull is built from a list of measured and predicted phases of these elements, in the same method. Most of those were relaxed by a learned potential and then loosely by DFT, which in a few left the potential's cell as it was.", "In our tests the cohesive energies of 22 transition metals missed by 0.4 eV per atom on average, and a compound carries its elements' errors in proportion.", "The states at the Fermi level are averaged over about 0.1 eV.", "A label such as Ag1 counts that element's sites, in the structure's order.", "The formation energy is relative to fcc Sr (ferromagnetic in r²SCAN, unlike the real metal; the moments lower that metal by about 8 meV per Sr atom), fcc Ag and grey Sn.", "Our list of phases has no other structure of this formula, so none was compared.", "r²SCAN puts grey tin, the reference for Sn, about 0.1 eV per atom too far below white tin, the metal (against the real difference in Mehl et al., arXiv:2010.07168). So a metal's formation energy can be about 0.1 eV too high for each Sn atom, as our fit to measured intermetallics also finds, with a wide scatter. That changes its energy above the hull only where elemental Sn is a competing phase."], "structure": {"cell": {"a": 4.403, "c": 12.248}, "sites": [["Sr", "2g", 0, 0.5, 0.2448], ["Ag", "1a", 0, 0, 0], ["Ag", "1b", 0.5, 0.5, 0], ["Ag", "1c", 0.5, 0.5, 0.5], ["Ag", "2g", 0, 0.5, 0.6436], ["Ag", "2g", 0, 0.5, 0.8633], ["Sn", "1d", 0, 0, 0.5]], "relaxed_in": "r²SCAN", "before_relaxation": {"source": "a calculated one from the Alexandria database", "space_group": "P-4m2", "cell": {"a": 4.437, "c": 12.455}, "sites": [["Sr", "2g", 0, 0.5, 0.2418], ["Ag", "1a", 0, 0, 0], ["Ag", "1b", 0.5, 0.5, 0], ["Ag", "1c", 0.5, 0.5, 0.5], ["Ag", "2g", 0, 0.5, 0.6442], ["Ag", "2g", 0, 0.5, 0.8625], ["Sn", "1d", 0, 0, 0.5]]}}, "values": {"formation_energy_eV_per_atom": -0.182, "energy_above_hull_meV_per_atom": 100, "cohesive_energy_eV_per_atom": 2.88, "band_gap_eV": 0.0, "states_at_fermi_level_per_eV_per_atom": 0.37, "unenhanced_sommerfeld_coefficient_mJ_per_K2_per_mol_of_atoms": 0.87, "density_g_per_cm3": 7.34, "volume_Å3_per_atom": 23.74, "magnetic_order": "none", "formation_energy_with_spin_orbit_eV_per_atom": -0.181, "band_gap_with_spin_orbit_eV": 0.0, "states_at_fermi_level_with_spin_orbit_per_eV_per_atom": 0.37, "dimensions_of_bonding": 3, "is_polar": false, "nearest_neighbours_Å": {"Ag–Ag": 2.69, "Ag–Sn": 2.82, "Sr–Ag": 3.38}, "neighbours": {"Sr": "14 Ag at 3.38 to 3.82 Å and 2 Sn at 3.82 Å", "Ag1 and Ag2": "8 Ag (4 at 2.77 and 4 at 3.11 Å) and 4 Sr at 3.72 Å [distorted cuboctahedron]", "Ag3": "4 Ag at 2.82 Å, 4 Sn at 3.11 Å and 4 Sr at 3.82 Å [distorted cuboctahedron]", "Ag4": "3 Ag (1 at 2.69 and 2 at 2.82 Å), 2 Sn at 2.82 Å and 4 Sr at 3.40 Å", "Ag5": "5 Ag (1 at 2.69 and 4 at 2.77 Å) and 4 Sr at 3.38 Å", "Sn": "8 Ag (4 at 2.82 and 4 at 3.11 Å) and 4 Sr at 3.82 Å [distorted cuboctahedron]"}, "lowest_mixture_of_other_formulas": [{"formula": "SrAg5", "space_group": "P6/mmm", "share_of_atoms": 0.6, "formation_energy_eV_per_atom": -0.181, "structure_is_from": "the Materials Project"}, {"formula": "SrAgSn", "space_group": "Imm2", "share_of_atoms": 0.3, "formation_energy_eV_per_atom": -0.578, "structure_is_by_analogy": true}, {"formula": "Ag", "share_of_atoms": 0.1}], "energy_above_that_mixture_meV_per_atom": 100}, "notes_on_the_results": {"notes": ["No lower state came from starting with parallel spins."]}, "run_times": {"relaxation_and_ground_state": ["The learned potential PET-MAD, first guess at the structure, which DFT may not use (10 atoms): 14 s on 4 vCPUs (AMD EPYC).", "r²SCAN single point, 5 runs (10 atoms): from 11 s (128 k-points, light settings) to 55 s (384 k-points) on 4 vCPUs (Intel Xeon), summing to 2.6 min.", "r²SCAN relaxation (10 atoms, 144 k-points, 5 steps): 34 s on 4 vCPUs (Intel Xeon).", "r²SCAN single point with band energies (10 atoms, 196 k-points, bands at 111 k-points): 24 s on 16 vCPUs (Intel Xeon).", "r²SCAN single point with density of states (10 atoms, 147 k-points, 1,176-point k-mesh for the density of states): 25 s on 16 vCPUs (Intel Xeon).", "r²SCAN+SOC single point with density of states (10 atoms, 147 k-points, 1,176-point k-mesh for the density of states): 2.0 min on 16 vCPUs (Intel Xeon).", "Together these used 59 vCPU-minutes."]}}